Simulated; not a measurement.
{"series": "Loss of OEt from Zr(OEt)ₙCp₄₋ₙ as a radical, in the gas", "what_changes": "the number of OEt ligands, n", "about": "These values are gathered from the members' own records, and the series may have further members that aren't given here. A pair of members is compared in the methods that have both. The methods disagree on it if two put it in opposite orders, each by more than any stated margin, and it's otherwise too close to tell if one is within that margin. Signs are counted likewise. A percentage is null where the mean size is within the margin. Agreement between methods doesn't show that they're right.", "quantities": [{"quantity": "the reaction's enthalpy at 298 K, in kJ/mol", "methods_and_checks": ["Single points, in Gaussian bases, on PBE0-D3(BJ) structures, with shared vibrational and spin–orbit terms. CCSD(T) is in a triple-zeta basis, with MP2's correction to quadruple zeta. A member may never have been made. The check that follows covers only the members that are marked as within it. On 30 measured transition metals' bond enthalpies (nearly all to F, Cl or methyl, and none of them to Zr or Hf), ωB97M-V is off by a mean of 18 kJ/mol (4.8%), and passes the marks that were set beforehand."], "members": [{"member": "ZrCp2(OEt)2", "ωB97M-V": 391.9, "PBE0-D3(BJ)": 372.7, "r²SCAN-D4": 375.8, "ωB97M(2)": 399.8, "CCSD(T)": 403.1}, {"member": "ZrCp(OEt)3", "ωB97M-V": 441.0, "PBE0-D3(BJ)": 424.0, "r²SCAN-D4": 423.4, "ωB97M(2)": 447.1, "CCSD(T)": 451.1}, {"member": "Zr(OEt)4", "ωB97M-V": 467.3, "PBE0-D3(BJ)": 449.9, "r²SCAN-D4": 444.4, "ωB97M(2)": 470.6, "CCSD(T)": 477.2}], "agreement": {"margin": 4.0, "all methods": {"on_each_member's_sign": {"agree": 3, "disagree": 0}, "on_each_pair's_order": {"agree": 3, "disagree": 0}}, "PBE0-D3(BJ) against ωB97M-V": {"on_each_member's_sign": {"agree": 3, "disagree": 0}, "on_each_pair's_order": {"agree": 3, "disagree": 0}, "mean_difference": -17.9, "mean_absolute_difference_as_percent_of_the_mean_size": 4.1, "mean_absolute_difference_in_changes_between_members_as_percent_of_their_mean_size": 2.9}, "r²SCAN-D4 against ωB97M-V": {"on_each_member's_sign": {"agree": 3, "disagree": 0}, "on_each_pair's_order": {"agree": 3, "disagree": 0}, "mean_difference": -18.9, "mean_absolute_difference_as_percent_of_the_mean_size": 4.4, "mean_absolute_difference_in_changes_between_members_as_percent_of_their_mean_size": 9.0}, "ωB97M(2) against ωB97M-V": {"on_each_member's_sign": {"agree": 3, "disagree": 0}, "on_each_pair's_order": {"agree": 3, "disagree": 0}, "mean_difference": 5.77, "mean_absolute_difference_as_percent_of_the_mean_size": 1.3, "mean_absolute_difference_in_changes_between_members_as_percent_of_their_mean_size": 6.1}, "CCSD(T) against ωB97M-V": {"on_each_member's_sign": {"agree": 3, "disagree": 0}, "on_each_pair's_order": {"agree": 3, "disagree": 0}, "mean_difference": 10.4, "mean_absolute_difference_as_percent_of_the_mean_size": 2.4, "mean_absolute_difference_in_changes_between_members_as_percent_of_their_mean_size": 1.7}}}, {"quantity": "the length of the bond that breaks, in Å", "methods_and_checks": ["Relaxed in PBE0-D3(BJ), in the DFT code. On 33 measured gas-phase bond lengths, PBE0-D3(BJ) is off by a mean of 0.009 Å (0.5%), and passes the marks that were set beforehand."], "members": [{"member": "ZrCp2(OEt)2", "PBE0-D3(BJ)": 1.958}, {"member": "ZrCp(OEt)3", "PBE0-D3(BJ)": 1.937}, {"member": "Zr(OEt)4", "PBE0-D3(BJ)": 1.927}]}]}